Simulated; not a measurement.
{"title": "Selective deposition: binding and first reactions of BuSH [butanethiol] on bare Ru(10-10)", "notation": "A star marks what is bound to the surface.", "series": [{"series": "Selective deposition: BuSH [butanethiol] on each surface", "what_changes": "the surface"}, {"series": "Selective deposition: each inhibitor on bare Ru(10-10)", "what_changes": "the inhibitor"}], "method": {"slab": "The slab was cut from the bulk crystal, with 8 atomic layers. The lowest 4 are held at the bulk's places. For this record DFT relaxed all but the 32 held atoms of the slab's 64 (Ru₆₄), in a periodic cell of 10.79 by 10.07 Å at 122° (0.92 nm²) that is 27.5 Å high.", "dft": "Plane-wave PAW DFT, with a cutoff of 510 eV (around which the plane waves fade out), a 3×3 mesh of k-points centred on Γ, Gaussian smearing of 0.2 eV and a dipole correction. Each gas is one molecule in a box, at the same cutoff. Structures were converged on r²SCAN+rVV10's own forces, to 0.03 eV/Å unless a doubt says otherwise, by our optimiser, in which a learned potential only chooses the next point. Each energy is then a single point with a search for lower electronic states, magnetic ones included. That search keeps the slab's magnetic order. The values in optB88-vdW, rev-vdW-DF2 and RPBE are such single points on r²SCAN+rVV10's structures, and not those methods' own minima or saddles. RPBE has no dispersion term, so can put a state that dispersion binds, as it does a large adsorbed molecule, far too high.", "search_for_poses": "Poses of the whole molecule were proposed by the learned potential PET-MAD-S 1.6.0 and another learned potential, from 240 starts and by brief heating. DFT relaxed 6 of the lowest. The bound state is the lowest that stayed whole, of those and of the reactions' own starts, and a lower one may exist.", "search_for_reactions": "The sorts of reaction were chosen by rule, from the molecule's groups and the face's sites. Each was searched with the potential PET-MAD (PET-MAD-S 1.6, learned from r²SCAN without spin), with D3(BJ) added, from many docked starts at a few sites of each kind and from the lowest poses, by climbing from half-made bonds and by driving them. DFT followed the likeliest paths of the likeliest sorts, going by their tops and by how firmly their products are held. A product is its own path's, and a lower one may lie at another site. A saddle has a negative curvature in DFT, and was followed down on both sides. No barrier was searched for between the gas, the bound state and a path's own start. A lower path, or another reaction altogether, may exist.", "warnings": "The optimiser's points go through the program's interface for dynamics, which can warn of a trajectory's energy whenever the search jumps to an unrelated structure. A real change of electronic state at a given structure shows against its single point, and is then listed as a doubt.", "states": "All of these are r²SCAN+rVV10's, unless a key names another method. An atom's number is its place in the cell, and a bonded neighbour is any atom within about 1.3 times the sum of the covalent radii, which at a saddle can be a mere contact. Energies count from the surface before the step, with any arriving gas far away. An imaginary wavenumber is from DFT's curvature along a direction that the optimiser's model gave, so its size is a lower limit. Atoms' moments are Hirshfeld's. Where a molecule has no bound empty level, its LUMO is a state of its box. A d band's centre is taken from 10 eV below the Fermi level to 5 eV above. The dipole is the whole cell's, and is positive where its positive end is on top. Positions are those of the molecule and the atoms that hold it, with the vacuum along +z."}, "known_errors": ["This method's transition states missed our check against measurements: r²SCAN+rVV10 put 18 of 19, mostly of small molecules on silicon and metals, lower against the gas than experiments do, and was off by 0.38 eV on average (76% of their mean size, or 3.7 decades in a rate at 250 °C), and rev-vdW-DF2 by 0.30 eV (59%). A second check judged r²SCAN+rVV10's mean errors by pass marks that we fixed beforehand. Its measurements are mostly of small molecules, and its desorptions mostly of weakly bound ones, near 200 K. The 55 free-energy barriers to desorption from metals were 22% off, mostly too high, which passes, but is no better than guessing one value for all (rev-vdW-DF2 was 30% off, mostly too low, and misses). Without Au and Ag r²SCAN+rVV10's error is 32%, which would miss. The 31 on bare oxides and graphite were 18% off, which passes (rev-vdW-DF2 was 29% off, and misses). The 20 prefactors of desorption were 1.5 decades off, mostly too high, which only just passes, but is no better than guessing one value for all. The 16 free-energy barriers to a first reaction on metals were 26% off, mostly too low, which misses (rev-vdW-DF2 was 26% off, mostly too low, and misses). The 14 free-energy barriers to a layer's decomposition on metals were 51% off, mostly too high, which misses, and is no better than guessing one value for all (rev-vdW-DF2 was 50% off, and misses). The worst was four times too high, in a perfect layer that left its fragments no free site, and 3 more layers gave no value. The 10 chances that a precursor reacts at a collision were 4.2 decades off, too high in 8, which misses, and is no better than guessing one value for all (rev-vdW-DF2 was 4.0 decades off, too high in 8, and misses). About half of those references are our estimates from the dose that saturates a face, whereas the calculation is for its best site. The 12 chances that H₂ or CH₄ reacts at a collision with a metal were 1.6 decades off, too high in 12, which passes (rev-vdW-DF2 was 1.0 decades off, too high in 10, and passes). The 43 full layers' densities were 27% off, which misses. On metals the outcome was right for 42 of 43 molecules that react on heating, and 18 of 27 that leave whole, which misses. Another 5 of its slowest cases hadn't ended. No rate was checked for a precursor of Mo, Ru or Hf, on a native oxide, or for any precursor on a layer.", "In r²SCAN+rVV10, 39 bound states moved by 0.02 eV on average (1% of the binding), and by 0.2 eV at most. The tops of 34 fastest reactions moved by 0.11 eV (11% of the barrier): four were lower by 0.1 to 0.5 eV, and three were higher, the worst by 0.8 and 1.2 eV. Once a slower reaction's top fell by 0.5 eV, which made it the fastest. Both searches share their potentials and their rules for sites, so they can miss the same path.", "Outside the rates, energies are electronic ones, extrapolated to no smearing, with no zero-point, thermal or entropy terms and no spin–orbit coupling. They hold for this slab and coverage, and the slab's size wasn't varied for this case.", "The face is one ideal slab, without steps, defects or impurities other than any that its description names, and it carries one such molecule in each cell.", "These are calculated steps on ideal slabs, and no forecast of whether or where a film grows, even where the methods agree. A rule that we built on such steps called 22 of 50 published cases of selective deposition rightly (44%), where always saying “no selectivity” gets 25."], "doubts": ["Some of these results are doubtful; see the notes after them."], "binding": {"value": {"quantity": "adsorption energy, which is negative where it binds. With its sign turned it's the barrier to desorption, if none lies in the way of adsorption", "eV": {"r²SCAN+rVV10": -2.3, "optB88-vdW": -2.04, "rev-vdW-DF2": -2.08, "RPBE": -0.67}, "agreement": "The slab's 3 methods with dispersion agree on the sign, and span 0.26 eV, or 11% of r²SCAN+rVV10's value. RPBE, without dispersion, has the same sign as r²SCAN+rVV10."}, "relaxed_poses_above_the_lowest_in_r²SCAN+rVV10_eV": "0.00 (it reacted), 0.10 (it reacted), 1.07, 1.07, 1.08, 1.12. These are the relaxations' own energies, before any search for a lower magnetic state.", "held_by": "2 bonds between its S and the face's Ru", "shortest_distances_Å": {"its S to the face's Ru": 2.3}, "states": {"the surface alone": {"bonded_neighbours_Å": {"Ru60": "8 Ru at 2.60 to 2.70", "Ru62": "8 Ru at 2.60 to 2.70"}, "bader_charges_e": {"Ru60": -0.05, "Ru62": -0.04}, "moments_muB": {"cell": 0.0, "Ru60": 0.77, "Ru62": -0.77}, "work_function_eV": 4.86, "d_band_centres_from_the_fermi_level_eV": {"Ru60": -1.68, "Ru62": -1.68}, "cell's_moment_by_method_muB": {"r²SCAN+rVV10": 0.0, "rev-vdW-DF2": 0.0, "optB88-vdW": 0.0, "RPBE": 0.0}, "dipole_e_Å": 0.01}, "the free molecule": {"bonded_neighbours_Å": {"S69": "H79 1.34, C68 1.82"}, "bader_charges_e": {"S69": 0.0}, "homo_lumo_gap_eV": {"r²SCAN+rVV10": 5.37}}, "the bound molecule": {"bonded_neighbours_Å": {"Ru60": "S69 2.30, 8 Ru at 2.60 to 2.73", "Ru62": "S69 2.33, 8 Ru at 2.62 to 2.73", "S69": "H79 1.36, C68 1.84, Ru60 2.30, Ru62 2.33"}, "bader_charges_e": {"Ru60": 0.03, "Ru62": 0.02, "S69": -0.07, "sum over the atoms from the gas": -0.03}, "moments_muB": {"cell": -0.22, "Ru60": 0.13, "Ru62": -0.16, "S69": 0.0}, "work_function_eV": 3.57, "dipole_e_Å": 0.66}}, "vibrations": {"method": "r²SCAN+rVV10, harmonic, with imaginary wavenumbers written as negative", "moving_atoms": "C4H10S", "zero_point_energy_less_the_reactants_eV": -0.01, "wavenumbers_per_cm": [3095, 3088, 3044, 3034, 3018, 3004, 2957, 2880, 2741, 2458, 1477, 1464, 1459, 1433, 1428, 1376, 1367, 1311, 1310, 1266, 1239, 1195, 1108, 1083, 1059, 1015, 942, 895, 845, 738, 706, 651, 470, 415, 351, 266, 261, 229, 198, 156, 144, 107, 72, 51, 41]}, "positions_Å": "Ru60 5.40 11.69 13.71; Ru62 8.08 11.70 13.73; C65 3.48 15.80 16.93; C66 4.93 15.35 16.86; C67 5.08 13.84 16.81; C68 6.53 13.40 16.64; S69 6.70 11.88 15.61; H70 2.91 15.38 16.08; H71 2.99 15.45 17.84; H72 3.40 16.89 16.88; H73 5.51 15.78 17.69; H74 5.41 15.77 15.94; H75 4.64 13.38 17.71; H76 4.49 13.47 15.96; H77 7.05 13.21 17.57; H78 7.09 14.13 16.05; H79 6.61 10.95 16.60"}, "notes_on_the_binding": ["In optB88-vdW the atoms' moments differ much from r²SCAN+rVV10's in the surface alone and the bound molecule.", "In rev-vdW-DF2 the atoms' moments differ much from r²SCAN+rVV10's in the surface alone and the bound molecule.", "In RPBE the atoms' moments differ much from r²SCAN+rVV10's in the surface alone and the bound molecule."], "reactions": [{"sort": "scission of its S–H bond", "equation": "BuSH → SBu* + H*, by S–H scission", "reacting_bonds": {"where_the_path's_search_began": "with the molecule's H brought to a Ru atom bonded to eight Ru, and its S to a Ru atom bonded to eight Ru", "bonds_to_break": ["S69–H79"], "pairs_that_the_search_drew_together": ["H79–Ru62", "S69–Ru60"]}, "outcome": "No barrier was found along this path. DFT followed it downhill to the reacted state. It starts 0.40 eV below the reactants apart, with the gas's nearest atom 3.2 Å from one of the surface's.", "values": [{"quantity": "reaction energy with all the products on the surface, from the reactants apart", "eV": {"r²SCAN+rVV10": -3.37, "optB88-vdW": -3.04, "rev-vdW-DF2": -3.09, "RPBE": -1.56}, "agreement": "The slab's 3 methods with dispersion agree on the sign, and span 0.33 eV, or 10% of r²SCAN+rVV10's value. RPBE, without dispersion, has the same sign as r²SCAN+rVV10."}], "notes": ["In optB88-vdW the atoms' moments differ much from r²SCAN+rVV10's in the surface before the step and the path's end.", "In rev-vdW-DF2 the atoms' moments differ much from r²SCAN+rVV10's in the surface before the step and the path's end.", "In RPBE the atoms' moments differ much from r²SCAN+rVV10's in the surface before the step and the path's end."], "states": [{"state": "the path's start", "is": "no minimum, but the point from which DFT's free relaxation began, as the potential's search placed it", "energy_eV": -0.4, "lengths_Å": {"S69–H79": 1.35, "H79–Ru62": 3.23, "S69–Ru60": 3.85}}, {"state": "the path's end", "is": "a minimum", "energy_eV": -3.37, "lengths_Å": {"S69–H79": 3.16, "H79–Ru62": 1.85, "S69–Ru60": 2.35}, "bonded_neighbours_Å": {"Ru60": "S69 2.35, 8 Ru at 2.61 to 2.75", "Ru62": "H79 1.85, S69 2.36, 8 Ru at 2.63 to 2.77", "S69": "C68 1.85, Ru60 2.35, Ru62 2.36", "H79": "Ru62 1.85, Ru64 1.87, Ru49 1.97"}, "bader_charges_e": {"Ru60": 0.08, "Ru62": 0.16, "S69": -0.29, "H79": -0.27, "sum over the atoms from the gas": -0.54}, "moments_muB": {"cell": 0.46, "Ru60": 0.33, "Ru62": -0.1, "S69": 0.01, "H79": 0.0}, "work_function_eV": 4.1, "dipole_e_Å": 0.4, "other_bonds_since_the_reactants": "Ru49–H79, Ru62–S69 and Ru64–H79 formed"}], "positions_Å": {"the path's end": "Ru49 4.05 5.31 13.01; Ru60 0.03 3.19 13.76; Ru62 2.66 3.19 13.78; Ru64 5.43 3.17 13.72; C65 4.52 -1.02 16.77; C66 3.06 -0.60 16.69; C67 2.87 0.91 16.69; C68 1.43 1.33 16.42; S69 1.32 3.04 15.71; H70 5.10 -0.53 15.97; H71 4.98 -0.70 17.71; H72 4.64 -2.10 16.68; H73 2.48 -1.07 17.49; H74 2.59 -1.03 15.76; H75 3.22 1.33 17.64; H76 3.52 1.33 15.90; H77 0.82 1.34 17.32; H78 0.96 0.66 15.68; H79 4.06 4.12 14.57"}}, {"sort": "scission of one of its C–H bonds", "equation": "BuSH → C₄H₉S* + H*, by C–H scission", "reacting_bonds": {"where_the_path's_search_began": "at a C bonded to one C and three H, over one Ru atom", "bonds_to_break": ["C65–H71"], "pairs_that_the_search_drew_together": ["H71–Ru62", "C65–Ru62"]}, "outcome": "One saddle was found on the path.", "doubts": ["Some of these results are doubtful; see the notes after them."], "values": [{"quantity": "barrier, from the bound molecule to the highest saddle", "eV": {"r²SCAN+rVV10": 0.62, "optB88-vdW": 0.69, "rev-vdW-DF2": 0.61, "RPBE": 0.77}, "agreement": "The slab's 3 methods with dispersion span 0.08 eV, or 13% of r²SCAN+rVV10's value."}, {"quantity": "energy of the highest saddle, from the reactants apart", "eV": {"r²SCAN+rVV10": -1.68, "optB88-vdW": -1.35, "rev-vdW-DF2": -1.47, "RPBE": 0.1}, "agreement": "The slab's 3 methods with dispersion agree on the sign, and span 0.33 eV, or 20% of r²SCAN+rVV10's value. RPBE, without dispersion, has the opposite sign to r²SCAN+rVV10."}, {"quantity": "reaction energy with all the products on the surface, from the reactants apart", "eV": {"r²SCAN+rVV10": -2.49, "optB88-vdW": -2.06, "rev-vdW-DF2": -2.21, "RPBE": -0.52}, "agreement": "The slab's 3 methods with dispersion agree on the sign, and span 0.43 eV, or 17% of r²SCAN+rVV10's value. RPBE, without dispersion, has the same sign as r²SCAN+rVV10."}], "notes": ["In optB88-vdW the atoms' moments differ much from r²SCAN+rVV10's in the surface before the step, the path's start, the saddle and the path's end.", "In rev-vdW-DF2 the atoms' moments differ much from r²SCAN+rVV10's in the surface before the step, the path's start, the saddle and the path's end.", "In RPBE the atoms' moments differ much from r²SCAN+rVV10's in the surface before the step, the path's start, the saddle and the path's end."], "states": [{"state": "the saddle", "is": "a saddle", "energy_eV": -1.68, "lengths_Å": {"C65–H71": 1.53, "H71–Ru62": 1.68, "C65–Ru62": 2.28}, "imaginary_wavenumber_per_cm": 957, "bonded_neighbours_Å": {"Ru62": "H71 1.68, C65 2.28, 8 Ru at 2.60 to 2.72", "C65": "H72 1.09, H70 1.10, C66 1.53, Ru62 2.28", "H71": "Ru62 1.68"}, "bader_charges_e": {"Ru62": 0.1, "C65": -0.17, "H71": -0.06, "sum over the atoms from the gas": -0.19}, "moments_muB": {"cell": 1.36, "Ru62": -0.03, "C65": 0.01, "H71": 0.01}, "work_function_eV": 3.63, "dipole_e_Å": 0.63, "other_bonds_since_the_reactants": "Ru59–S69 and Ru61–S69 formed"}, {"state": "the path's end", "is": "a minimum", "energy_eV": -2.49, "lengths_Å": {"C65–H71": 2.77, "H71–Ru62": 1.85, "C65–Ru62": 2.14}, "bonded_neighbours_Å": {"Ru62": "H71 1.85, C65 2.14, 8 Ru at 2.60 to 2.79", "C65": "H72 1.09, H70 1.15, C66 1.54, Ru62 2.14, Ru64 2.48", "H71": "Ru62 1.85, Ru60 1.85"}, "bader_charges_e": {"Ru62": 0.21, "C65": -0.24, "H71": -0.29, "sum over the atoms from the gas": -0.57}, "moments_muB": {"cell": -0.2, "Ru62": -0.23, "C65": 0.0, "H71": 0.0}, "work_function_eV": 3.69, "dipole_e_Å": 0.6, "other_bonds_since_the_reactants": "Ru59–S69, Ru60–H71, Ru61–S69, Ru64–C65 and Ru64–H70 formed"}], "notes_on_the_results": {"doubts": ["The program warned of the electronic state or energy of the saddle (uncompensated moments)."]}}], "other_sorts_that_were_searched": [{"sort": "scission of its C–S bond", "equation": "BuSH → SH* + C₄H₉*", "outcome": "The potential ranked it behind those above, so DFT didn't follow it."}], "rates": {"about": "Rates are by transition-state theory, from each named method's energies on r²SCAN+rVV10's structures, with a value for each temperature. The spread is the range of the methods' logarithms. rev-vdW-DF2 and optB88-vdW are close kin, so their agreement shows little. Gases are ideal, with their translation, rigid rotation, symmetry number and spin. Calculated vibrations are r²SCAN+rVV10's harmonic ones, of the whole molecule and of the surface's light atoms that it engages. A small imaginary one counts as real, and any under 50 cm⁻¹ is raised to that. Estimated vibrations come from a rule of ours, which turns a gas's rigid motions into soft vibrations and is fitted to calculated ones, so their prefactors are only typical ones. On 919 calculated states, most of them outside that fit, it misses the free energy's thermal part by 12% on average (about 13-fold in a rate at 280 °C), and by far more with bulky ligands, so it's shifted to match a like calculated state where there is one. Every site is taken to cover 0.2 nm², to match the calculated one, to ignore its neighbours and to trap each molecule that strikes it while it's empty. Desorption follows from that by detailed balance. “At once” marks a constant over kT/h, about 10¹³ s⁻¹, where this theory fails and no spread is given. A reaction's rate is how fast an unreacted site is converted for good, if that were its only reaction. A product can fall back until its by-product leaves, or until a further step uses it up, which is assumed to take a second. Only the time that a site spends unreacted is counted, so a rate can exceed that step's. A reaction with no barrier, whose product lies below the bound molecule, is taken straight from the gas, with no wait as that molecule, so its rate is an upper limit. An H atom that splits off an arriving molecule on a metal is assumed not to return. The rate includes the wait for a molecule, so it can't exceed the collisions, and methods that all reach that limit may still differ on the barrier. Tunnelling, other conformers and a weakly bound molecule's free gliding are left out, so the spread isn't the whole error. These are single steps on an ideal face, and not rates of growth.", "celsius": [150, 250, 350, 450], "gas_pressure_Pa": 10, "log10_collisions_with_a_site_per_second": [4.4, 4.4, 4.3, 4.3], "the_whole_molecule": {"vibrations": "calculated", "entropy_of_adsorption_J_per_mol_K_at_250_C_and_1_bar": -195, "desorption": {"log10_prefactor_per_second_at_250_C": 18.4, "arrhenius_activation_energy_eV_at_250_C": {"r²SCAN+rVV10": 2.25, "rev-vdW-DF2": 2.03, "optB88-vdW": 1.99}, "log10_rate_constant_per_second": {"r²SCAN+rVV10": [-8.5, -3.3, 0.1, 2.6], "rev-vdW-DF2": [-5.8, -1.2, 1.9, 4.2], "optB88-vdW": [-5.4, -0.8, 2.3, 4.4], "spread": [3.1, 2.5, 2.2, 1.8]}}, "log10_share_of_sites_taken_if_it_did_not_react": {"r²SCAN+rVV10": [0.0, 0.0, 0.0, 0.0], "rev-vdW-DF2": [0.0, 0.0, 0.0, -0.2], "optB88-vdW": [0.0, 0.0, 0.0, -0.4], "spread": [0.0, 0.0, 0.0, 0.4]}}, "reactions": [{"equation": "BuSH → SBu* + H*, by S–H scission", "note": "No barrier was found on the path to its product, so its rate is an upper limit.", "vibrations": "calculated", "log10_chance_that_a_colliding_molecule_reacts_before_it_leaves": {"r²SCAN+rVV10": [0.0, 0.0, 0.0, 0.0], "rev-vdW-DF2": [0.0, 0.0, 0.0, 0.0], "optB88-vdW": [0.0, 0.0, 0.0, 0.0], "spread": [0.0, 0.0, 0.0, 0.0]}, "log10_rate_per_site_per_second_if_it_were_the_only_reaction": {"r²SCAN+rVV10": [4.4, 4.4, 4.3, 4.3], "rev-vdW-DF2": [4.4, 4.4, 4.3, 4.3], "optB88-vdW": [4.4, 4.4, 4.3, 4.3], "spread": [0.0, 0.0, 0.0, 0.0]}}, {"equation": "BuSH → C₄H₉S* + H*, by C–H scission", "note": "By r²SCAN+rVV10 at 150 °C its H could return within a second, so its rate holds only if that H is carried off.", "vibrations": "calculated and estimated", "over_its_transition_state_from_the_bound_molecule": {"log10_prefactor_per_second_at_250_C": 12.8, "log10_rate_constant_per_second": {"r²SCAN+rVV10": [6.1, 7.4, 8.2, 8.9], "rev-vdW-DF2": [6.2, 7.5, 8.3, 9.0], "optB88-vdW": [5.3, 6.7, 7.7, 8.4], "spread": [0.9, 0.8, 0.6, 0.6]}}, "log10_rate_per_site_per_second_if_it_were_the_only_reaction": {"r²SCAN+rVV10": [4.4, 4.4, 4.3, 4.3], "rev-vdW-DF2": [4.4, 4.4, 4.3, 4.3], "optB88-vdW": [4.4, 4.4, 4.3, 4.3], "spread": [0.0, 0.0, 0.0, 0.0]}}]}, "notes_on_the_results": {"doubts": ["In r²SCAN+rVV10 this slab is slightly lower with weak magnetic moments, which are probably an artefact of the functional."]}, "run_times": ["placing of the adsorbate's starts, by geometry alone: 3 s on 4 vCPUs (AMD EPYC).", "relaxations with a learned potential, and not DFT, 2 runs (79 atoms): 3 to 26 s each on one shared H100.", "anneals by molecular dynamics, and relaxations with a learned potential, and not DFT, 3 runs (79 atoms): 50 to 52 s each on one shared H100.", "search for poses with the learned potential PET-MAD-S 1.6.0 and D3 (79 atoms): 768 s on 16 vCPUs (AMD EPYC).", "r²SCAN+rVV10 relaxation, with the learned potential PET-MAD choosing the steps, 9 runs (64 to 79 atoms): 280 to 4,689 s each on 16 vCPUs (AMD EPYC, Intel Xeon).", "r²SCAN+rVV10 single point, with a search for lower electronic states, 9 runs (64 to 79 atoms): 587 to 6,167 s each on 16 vCPUs (AMD EPYC, Intel Xeon).", "r²SCAN+rVV10 relaxation of a molecule in the DFT code, with the learned potential PET-MAD choosing the steps (15 atoms): 24 s on 8 vCPUs (AMD EPYC).", "r²SCAN+rVV10 single point of a molecule in the DFT code, with a search for lower electronic states (15 atoms): 36 s on 8 vCPUs (AMD EPYC).", "search for the step's paths with the learned potential PET-MAD and D3(BJ), 3 runs (79 atoms): 1,085 to 3,310 s each on 16 vCPUs (AMD EPYC).", "r²SCAN+rVV10 search for saddles and their ends in the DFT code, with the learned potential PET-MAD choosing the steps, 2 runs (79 atoms): 1,384 to 13,986 s each on 32 vCPUs (AMD EPYC, Intel Xeon).", "rev-vdW-DF2 single point of a molecule in the DFT code, with a search for lower electronic states (15 atoms): 18 s on 8 vCPUs (AMD EPYC).", "optB88-vdW single point of a molecule in the DFT code, with a search for lower electronic states (15 atoms): 19 s on 8 vCPUs (AMD EPYC).", "RPBE single point of a molecule in the DFT code, with a search for lower electronic states (15 atoms): 11 s on 8 vCPUs (AMD EPYC).", "rev-vdW-DF2 single point, with a search for lower electronic states, 3 runs (64 to 79 atoms): 235 to 684 s each on 16 vCPUs (AMD EPYC, Intel Xeon).", "optB88-vdW single point, with a search for lower electronic states, 3 runs (64 to 79 atoms): 297 to 721 s each on 16 vCPUs (AMD EPYC, Intel Xeon).", "RPBE single point, with a search for lower electronic states, 3 runs (64 to 79 atoms): 274 to 756 s each on 16 vCPUs (AMD EPYC, Intel Xeon).", "rev-vdW-DF2 single points on 3 structures in the DFT code, with a search for lower electronic states (79 atoms): 2,587 s on 16 vCPUs (Intel Xeon).", "optB88-vdW single points on 3 structures in the DFT code, with a search for lower electronic states (79 atoms): 1,374 s on 16 vCPUs (Intel Xeon).", "RPBE single points on 3 structures in the DFT code, with a search for lower electronic states (79 atoms): 1,001 s on 16 vCPUs (AMD EPYC).", "r²SCAN+rVV10 force constants by finite differences in the DFT code, 4 runs (79 atoms): 5,146 to 13,634 s each on 16 vCPUs (Intel Xeon).", "r²SCAN+rVV10 force constants by finite differences in the DFT code (15 atoms): 335 s on 8 vCPUs (AMD EPYC)."]}